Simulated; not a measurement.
{"formula": "CuAlTeSe", "space_group": "Cc", "property": "point defect", "of": {"defect": "F on Se's site"}, "method": {"name": "r²SCAN supercell at one k-point, searched from several starting structures in PBEsol, corrected for its size, and set against HSE06's band edges", "program": "VASP 6.6.1, with our DFT code for the band edges and the permittivity, and pydefect 0.10.1 for the correction"}, "notes": ["Charges from +1 to −3 were calculated, in a supercell of 48 atoms whose images lie 10.8 Å apart. There, at one mean-value k-point, away from Γ, VASP relaxed 21 defect structures with PBEsol, and then, with r²SCAN, the best at each charge that the defect held. A relaxation stops, often at its first step in the second functional, once it is predicted to gain under 4 meV more in the first or 8 meV in the second, and that gain is counted. One that runs out of steps may have up to 50 meV left. The size correction (after Kumagai and Oba) uses a static permittivity of 9.6 to 9.9 by axis.", "F₂ is taken as no richer than at 1000 K and 1 bar, and all else is at 0 K.", "Only the nearest neighbours are listed, so longer bonds may be left out.", "The remaining notes are on the crystal's structure and ground state.", "r²SCAN puts Cu's and Ag's filled d levels too high, so such a compound's gap is typically 0.6 to 1.1 eV too narrow, and can close."], "caution": "Some of these results are doubtful; see the notes after them.", "values": {"host_band_gap_eV": 2.16, "stable_charges": [1, -1], "further_charges_may_be_stable": true, "transition_levels": [{"charges": "+1/-1", "above_valence_band_eV": 1.35, "below_conduction_band_eV": 0.81}], "formation_energy_with_fermi_level_at_valence_band_top_eV": {"+1": 1.39, "-1": 4.09}, "formation_energy_with_fermi_level_in_mid_gap_eV": 2.47, "growth_for_these_energies": {"favours_the_defect": "most", "chemical_potentials_from_elements_at_0_K_eV": {"F": -4.81, "Se": -0.98}, "in_equilibrium_with": ["the phases into which the crystal would decompose, in its place", "elemental Cu", "solid CuAlSe₂ from the Materials Project", "solid CuAlTe₂ from the Materials Project", "solid AlF₃ from the Materials Project", "solid Al₂TeSe₂ (structure by analogy)"]}}, "structure": {"cell": {"a": 8.228, "b": 8.225, "c": 7.037, "beta": 124.99}, "sites": [["Cu", "4a", 0, 0.1375, 0], ["Al", "4a", 0.0245, 0.3869, 0.499], ["Te", "4a", 0.1355, 0.1218, 0.7498], ["Se", "4a", 0.1385, 0.3758, 0.2491]], "relaxed_in": "r²SCAN", "starting_structure": "a calculated one from the Open Quantum Materials Database"}, "ground_state": {"method": "r²SCAN", "program": "our DFT code", "energy_above_hull_meV_per_atom": 16, "magnetic_order": "none"}, "notes_on_the_results": {"notes": ["Aligned by the mean electrostatic potential, HSE06's valence-band top lies 0.59 eV below r²SCAN's, and its conduction-band bottom 0.05 eV above r²SCAN's, whose gap is 1.52 eV with the supercell's settings. These values leave out spin–orbit coupling, which narrows the ground state's gap by 0.05 eV. Unless it is said below, a deep level stays put while those edges move, so its depth changes by that edge's shift.", "The level (+1/−1) takes more than one electron at once, but there the charge 0 lies 0.03 eV higher with its electron self-trapped (and its self-interaction taken out), so near that a negative U isn't shown.", "At a charge of +1, it has 2 Al at 1.88 Å, where Se had 2 Al at 2.43 Å and 2 Cu at 2.44 Å (of which 2 Cu are now 3.84 Å away), and lies 1.0 Å off the site, and 2 Cu atoms have moved 0.7 to 0.8 Å away from the defect's site. At a charge of −1, it has 1 Al at 1.71 Å and 1 Cu at 2.26 Å, where Se had 2 Al at 2.43 Å and 2 Cu at 2.44 Å (of which 1 Cu is now 3.02 Å away and 1 Al is now 3.36 Å away), and lies 1.7 Å off the site, and one Cu atom has moved 1.1 Å towards the defect's site. At a charge of −2, with one unpaired electron and 60% of the atoms' spin on one Cu, two Al and one Te, it has 1 Al at 1.74 Å and 1 Cu at 2.21 Å, where Se had 2 Al at 2.43 Å and 2 Cu at 2.44 Å (of which 1 Cu is now 3.12 Å away and 1 Al is now 3.51 Å away), and lies 1.8 Å off the site, and one Cu atom has moved 1.2 Å towards the defect's site.", "At a charge of −3 it or the atoms near it can rearrange, but the best such structure that was found misses being stable by 0.34 eV where it comes nearest: it has 1 Al at 1.74 Å and 1 Cu at 2.15 Å, where Se had 2 Al at 2.43 Å and 2 Cu at 2.44 Å (of which 1 Cu is now 3.56 Å away and 1 Al is now 3.35 Å away), and lies 1.5 Å off the site, and one Al atom has moved 1.9 Å towards the defect's site.", "These energies put the crystal 16 meV per atom above its competing phases of other formulas, which is within the functional's error, so it is taken as level with them, which narrows the chemical potentials' range or fixes them.", "The following capture's numbers are only for information, and aren't settled, since one of its two states is never stable. At a charge of 0 the defect can capture a hole from the valence-band top, which frees 1.38 eV. The atoms then move, by 6.6 amu^½ Å in mass-weighted distance, and give 0.71 eV to phonons, so the emission peaks at 0.68 eV. Of that relaxation, 0.05 eV is the correction for the cell's size, mostly for the ions' polarisation beyond it. The motion and its forces are only those within the cell. By the forces that set off that motion, the phonons' mean energy is 23 meV, and so the Huang–Rhys factor is 31. That makes the band 0.30 eV wide at half its height in the cold, and 0.46 eV at 300 K. The two states' parabolas cross 0.16 eV up, which is the classical barrier to capture without light. Any error in HSE06's gap passes into these energies. This capture is at the level (+1/0), 1.38 eV above the valence-band top and 0.78 eV below the conduction-band bottom. That isn't among the levels above, since the state at a charge of 0 misses being stable by 0.03 eV where it comes nearest. In that state the electron traps itself. 25% of its orbital is on one Al, with 14% on one Se and 8% on one Cu, up to 4.4 Å away. The Al's bond to F, of 1.89 Å, lengthens by 0.18 Å, its bond to Se, of 2.46 Å, lengthens by 0.11 Å, and its 2 bonds to Te, of 2.59 Å, lengthen by 0.14 Å. The Al moves 0.42 Å relative to those neighbours.", "At a charge of −2 the last electron lies on the host, is repelled by the defect, and is bound by less than the conduction-band bottom moves from r²SCAN to HSE06, so that charge isn't counted. Whether a charge more negative than −1 is stable isn't known, since that turns on an energy that this method can't give.", "These numbers aren't settled, and are only for information. With the Fermi level at the valence-band top, the formation energy came out at 6.25 eV at a charge of −2 and 8.76 eV at −3. Counted from the valence-band top, the runs put the level (−1/−2) at 2.16 eV.", "With the Fermi level at the valence-band top, the formation energy is 2.77 eV at a charge of 0. By these runs that charge is never stable."], "on_the_method": {"known_error": "Twenty donors' levels were 0.15 eV from measured ones on average, but the seven deeper than 0.1 eV were 0.4 off and the worst 1.4; formation energies were 0.5 eV off for Schottky and Frenkel pairs, nearly all in halides, and a like calculation of neutral oxygen vacancies was 0.8 eV off."}}, "run_times": {"this_property": ["Our DFT code, r²SCAN single point (8 atoms, 60 k-points): 10 s on 4 vCPUs (Intel Xeon).", "Our DFT code, HSE06 single point with band energies (8 atoms, 60 k-points, bands at 3 k-points): 89 s on 16 vCPUs (Intel Xeon).", "Our DFT code, r²SCAN single point with band energies (8 atoms, 100 k-points, bands at 4 k-points): 20 s on 4 vCPUs (Intel Xeon).", "Our DFT code, r²SCAN DFPT Γ-point phonons, permittivity and Born charges with their ground state (8 atoms, 75 k-points, 320-point k-mesh for the density and further k-points of its own for the field's response): 83 s on 16 vCPUs (AMD EPYC).", "pydefect, finite-size charge corrections, 26 runs: 2 to 4 s each on 4 vCPUs (Intel Xeon), summing to 65 s.", "Its runs, timed or not, include those on the perfect crystal, and any on an element, but not those behind its hull of competing phases."]}}